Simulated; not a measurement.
{"formula": "Sc4CoCu2", "space_group": "Cmmm", "property": "magnetocrystalline anisotropy and orbital moments", "method": {"name": "r²SCAN with spin–orbit coupling, in the projected form, by second variation, summed by tetrahedra", "program": "dft", "known_error": "On 20 ferromagnetic metals in our tests, given their measured structures and orders, it had the measured easy direction for 16 and the anisotropy constant within a factor of two for 10, but another order can reverse its sign. r²SCAN has no unique form for spins that can tilt. On 60 random magnets with small cells, in the DFT code but with smearing, older PAW data and coarser k-meshes, the spin–orbit part in its multicollinear form, which we trust less, differed from the projected form's by a median of 21%, and had the other sign for 6. In the projected form, second variation came within 10% of self-consistent runs for 56 of the 58 of those that had both."}, "notes": ["The anisotropy is for 0 K, and includes the dipolar energy. We haven't tested the orbital moments against measurements.", "The remaining notes are on the crystal's structure and ground state.", "r²SCAN puts the magnetic metals Cr, Fe and Co too low in energy beside many of their compounds, so one that has been made can seem unstable, most of all where that element is among its competing phases.", "r²SCAN can give a metal moments that are too large, or that the real one lacks, and can choose the wrong order."], "structure": {"cell": {"a": 6.426, "b": 9.056, "c": 4.426}, "sites": [["Sc", "4e", 0.25, 0.25, 0], ["Sc", "4h", 0.2506, 0, 0.5], ["Co", "2a", 0, 0, 0], ["Cu", "4j", 0, 0.2333, 0.5]], "relaxed_in": "r²SCAN", "starting_structure": "a calculated one from the Alexandria database"}, "values": {"anisotropy_constant_MJ_per_m3": 0.081, "anisotropy_energy_meV_per_magnetic_atom": 0.065, "easy_axis": "a", "direction_is_clear_of_the_k_point_error": true, "orbital_moments_μB": {"spins along a": {"Co": 0.047}, "spins along b": {"Co": 0.043}}}, "ground_state": {"method": "r²SCAN", "program": "dft", "energy_above_hull_meV_per_atom": 91, "magnetic_order": "antiferromagnetic"}, "notes_on_the_results": {"notes": ["In the calculated order, spins are opposed in all of the Co–Co pairs at 4.43 Å and in all at 5.55 Å. The real crystal's pattern can be another.", "Spin–orbit coupling is added to the collinear state by second variation. In r²SCAN the spin moments within atomic spheres are Co ±1.21 μB.", "The easiest direction is a. Spins along b cost 0.065 meV per magnetic atom more, and along c, the hardest, 0.066. The barrier between the first two is K = 0.081 MJ/m³, to within about 0.001 from the k-points and how they are summed.", "In meV per magnetic atom, the energy along b less that along a is made of +0.070 from spin–orbit coupling in second variation with smearing, +0.000 from removing the smearing and −0.004 from the dipolar fields between the atoms (without a sample's shape). Half the change in each element's spin–orbit energy is Sc −0.005, Co +0.062, Cu +0.012. That splits what two elements cause together equally between them, and would add up to the first part if second order were exact.", "Orbital moments are means over a site's atoms, projected on orthogonalised (Löwdin) atomic orbitals, in second variation, and positive where parallel to the atom's spin.", "The dipolar part is summed over the spin density of the run without spin–orbit coupling. It leaves out each atom's field on itself, taking an atom to be all the points that lie nearest to it. With touching spheres as the atoms, it would be −0.008 meV per magnetic atom, in place of −0.004.", "In its projected form, r²SCAN sees the spin density only along the direction that is being tested, so a tilt of the spins away from that direction has no exchange field.", "The finest k-mesh has 1,536 points. The directions' energies are summed on it by tetrahedra, which have no smearing but converge more slowly with the k-mesh. The density, the spin and orbital moments and the elements' shares have a Gaussian smearing of 0.1 eV. The PAW data and the cutoff, of 561 eV, are the defaults of the DFT code."]}, "run_times": {"this_property": ["r²SCAN single point (14 atoms, 192 k-points, spin-polarised): 73 s on 8 vCPUs (Intel Xeon).", "NumPy and SciPy, dipolar sum over the spin density: 12 s on 8 vCPUs (Intel Xeon).", "r²SCAN single point with force-theorem magnetic anisotropy, continued from the converged state (14 atoms, 192 k-points, 1,536-point k-mesh for the non-self-consistent bands, spin-polarised): 13 min on 8 vCPUs (Intel Xeon).", "Together these used 1.9 vCPU-hours."]}}